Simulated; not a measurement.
{"formula": "Zr2VNi", "space_group": "P4/mmm", "property": "magnetic ground state among collinear orders", "method": {"name": "r²SCAN", "program": "dft", "known_error": "On metals of V to Ni other than oxides and halides in our tests, it told rightly whether a magnet has a net moment or is an antiferromagnet in 82 of 96, made strong magnets' net moments 14% too large on average, and gave moments to 13 of 22 that have no magnetic order. Its competing phases and elements may have used any of our builds. Put on one zero, their energies agreed within 0.13 meV per atom in nine of ten, but about one magnetic run in fifty ended in another state."}, "notes": ["The moments are spins alone, and a site's is that within a sphere whose radius is about 0.4 of its atom's shortest bond.", "Plain r²SCAN's moments in the antiferromagnetic metals that we tested were about right where the measured ones are large, but 1 to 2 μB too high where those are about 2 μB or less. Plain r²SCAN also gives moments, small or large, to many metals that have no magnetic order."], "caution": "Some of these results are doubtful; see the notes after them.", "values": {"magnetic_order": "antiferromagnetic", "kind_of_order_is_decided_in_this_method": true, "net_moment_μB_per_formula_unit": 0.0, "site_moments_μB": {"V": [2.2, -2.2], "Ni": [0.13, -0.13]}, "list_of_orders": [{"order": "spins opposed in all of the V–V pairs at 3.31 Å and all at 6.41 Å", "energy_meV_per_magnetic_atom": -28}, {"order": "spins opposed in all of the V–V pairs at 3.31 Å and half at 6.41 Å", "energy_meV_per_magnetic_atom": -28}, {"order": "the ground state's order (spins opposed in all of the V–V pairs at 3.31 Å and none at 6.41 Å)", "energy_meV_per_magnetic_atom": -26}, {"order": "spins opposed in half of the V–V pairs at 3.31 Å and none at 6.41 Å", "energy_meV_per_magnetic_atom": -7.4}, {"order": "parallel spins on V with Ni opposed", "energy_meV_per_magnetic_atom": 0}]}, "structure": {"cell": {"a": 3.3, "c": 6.478}, "sites": [["Zr", "2g", 0, 0, 0.2619], ["V", "1c", 0.5, 0.5, 0], ["Ni", "1d", 0.5, 0.5, 0.5]], "relaxed_in": "r²SCAN", "starting_structure": "a calculated one from the Alexandria database"}, "ground_state": {"method": "r²SCAN", "program": "dft", "energy_above_hull_meV_per_atom": 65}, "notes_on_the_results": {"notes": ["By their coarse meshes of k-points, the list's energies can be several meV off.", "Spins are opposed in all of the V–V pairs at 3.30 Å and in none at 4.67 Å. The spins form alternating (110) layers, 2.3 Å apart.", "This is the lowest state found from eight collinear starts. The list's distances and energies, per V, are from rougher runs with fewer k-points, on the structure relaxed from parallel spins. With the two compared states relaxed and with the full k-points, this state lies 48 meV per V below the state whose large V spins are parallel. The order that is lowest in the list ends 0.7 meV per V above this one. The list leaves out further states, from +4.5 up."]}}